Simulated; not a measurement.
{"formula": "CaScO(AsO4)", "space_group": "C2/c", "property": "Seebeck coefficient against doping and temperature", "of": {"carriers": "electrons"}, "method": {"name": "Boltzmann equation at a constant relaxation time, on HSE06's bands with spin–orbit coupling, as our own script fitted them to its levels and r²SCAN's", "program": "The DFT code and BoltzTraP2 26.3.1", "known_error": "In our only tests with gaps over 1 eV in r²SCAN, on three oxides and TiCoSb, whose gaps reach 2.2 eV, it fell short of all 14 measured coefficients, typically by a third."}, "notes": ["BoltzTraP2 interpolated the bands from 376 k-points that symmetry leaves distinct, and misses further points near the edges by about 1 meV.", "Each mass is that of one parabolic band with as many electrons and the same conductivity or Seebeck coefficient.", "The values without an axis are for grains of all orientations side by side. In so low a symmetry the axes are the conductivity's principal ones, which are found anew at each doping and temperature.", "While one sign of carrier conducts, the coefficient depends on how the relaxation time changes with energy, and not on its length. The second set of values has scattering in proportion to the density of states, which in doped crystals missed measurements by more, nearly always falling short, and sometimes had the wrong sign.", "The highest power factor is sought among the dopings of 10¹⁷ to 10²¹ per cm³ that give the coefficient the carriers' own sign, and leave the Fermi level within 0.5 eV of the gap.", "Doping only moves the Fermi level in the static crystal's bands, which is crude at 10²¹ per cm³. Phonon drag and polarons are left out, and whether the crystal can be so doped or so heated isn't calculated.", "The remaining notes are on the crystal's structure and ground state.", "The gap in r²SCAN is typically 20 to 30% too narrow, by our tests."], "caution": "Some of these results are doubtful; see the notes after them.", "values": {"net_doping_per_cm3": [1e+18, 1e+19, 1e+20, 1e+21], "seebeck_coefficient_microvolt_per_K": {"300 K": [-401, -211, -68, null], "600 K": [-492, -297, -124, null], "900 K": [-546, -350, -166, null]}, "seebeck_coefficient_with_scattering_by_density_of_states_microvolt_per_K": {"300 K": [-351, -167, -42, null], "600 K": [-441, -247, -83, null], "900 K": [-492, -296, -118, null]}, "seebeck_coefficient_by_axis_microvolt_per_K": {"best conducting": {"300 K": [-401, -211, -68, null], "600 K": [-492, -296, -124, null], "900 K": [-547, -350, -166, null]}, "second": {"300 K": [-401, -211, -68, null], "600 K": [-492, -297, -123, null], "900 K": [-546, -349, -166, null]}, "third": {"300 K": [-401, -211, -68, null], "600 K": [-492, -296, -123, null], "900 K": [-546, -349, -166, null]}}, "conductivity_over_relaxation_time_1e18_per_ohm_m_s": {"300 K": [0.056, 0.56, 5.3, null], "600 K": [0.054, 0.54, 5.1, null], "900 K": [0.052, 0.51, 4.9, null]}, "conductivity_over_relaxation_time_by_axis_1e18_per_ohm_m_s": {"best conducting": {"300 K": [0.06, 0.59, 5.6, null], "600 K": [0.057, 0.57, 5.4, null], "900 K": [0.055, 0.55, 5.2, null]}, "second": {"300 K": [0.06, 0.59, 5.6, null], "600 K": [0.057, 0.57, 5.4, null], "900 K": [0.055, 0.54, 5.2, null]}, "third": {"300 K": [0.05, 0.49, 4.6, null], "600 K": [0.047, 0.47, 4.5, null], "900 K": [0.045, 0.45, 4.3, null]}}, "fermi_level_above_the_conduction_band_bottom_eV": {"300 K": [-0.06, 0.01, 0.15, null], "600 K": [-0.17, -0.04, 0.13, null], "900 K": [-0.3, -0.12, 0.11, null]}, "conductivity_mass_in_electron_masses": {"300 K": [0.5, 0.5, 0.54, null], "600 K": [0.52, 0.52, 0.55, null], "900 K": [0.55, 0.55, 0.57, null]}, "seebeck_mass_in_electron_masses": {"300 K": [0.49, 0.49, 0.5, null], "600 K": [0.49, 0.5, 0.5, null], "900 K": [0.5, 0.5, 0.51, null]}, "highest_power_factor_over_relaxation_time_1e10_W_per_m_K2_s": {"300 K": 2.9, "600 K": 7.8, "900 K": 14}, "doping_at_that_power_factor_per_cm3": {"300 K": 3e+19, "600 K": 8e+19, "900 K": 2e+20}, "seebeck_coefficient_at_that_power_factor_microvolt_per_K": {"300 K": -131, "600 K": -136, "900 K": -138}, "gap_of_these_bands_eV": 4.85}, "structure": {"cell": {"a": 6.837, "b": 9.097, "c": 7.242, "beta": 112.54}, "sites": [["Ca", "4e", 0, 0.3233, 0.25], ["Sc", "4a", 0, 0, 0], ["As", "4e", 0, 0.6745, 0.25], ["O", "4e", 0, 0.0846, 0.25], ["O", "8f", 0.1122, 0.2187, 0.6254], ["O", "8f", 0.1711, 0.4393, 0.9204]], "relaxed_in": "r²SCAN", "starting_structure": "a calculated one from the Alexandria database"}, "ground_state": {"method": "r²SCAN", "program": "dft", "energy_above_hull_meV_per_atom": 24, "magnetic_order": "none"}, "notes_on_the_results": {"notes": ["The bands are r²SCAN's, corrected by a fit to HSE06's own levels at 40 k-points. Near the edges the fit misses a point that is left out of it by about 8 meV, on average.", "The bands have a gap of 4.85 eV, against a gap of 3.68 eV in r²SCAN with spin–orbit coupling.", "Within 0.3 eV of their bottom, the conduction bands have minima at Γ (one valley). Near the valence band's top the fit misses one of HSE06's own levels by 32 meV.", "A null Seebeck coefficient at one doping is where the Fermi level would lie over 0.5 eV beyond the gap, which wasn't calculated."]}, "run_times": {"this_property": ["r²SCAN+SOC single point with band energies, 9 runs (16 atoms, 48 k-points): from 9 s (bands at 13 k-points) to 57 s (bands at 90 k-points) on 16 vCPUs, summing to 3.9 min.", "Gaussian-process model of a hybrid's correction to the bands, 3 runs: 2 s each on 4 vCPUs (AMD EPYC), summing to 6 s.", "HSE06+SOC single point with band energies, 2 runs (16 atoms, 3×3×3 k-mesh, light settings): 71 s (bands at 12 k-points) and 2.1 min (bands at 18 k-points) on 16 vCPUs.", "BoltzTraP2, band interpolation and Boltzmann transport (16 atoms, 7 bands, 376 irreducible k-points): 6 s on 4 vCPUs (AMD EPYC).", "BoltzTraP2, band interpolation and search for valleys (16 atoms, 7 bands, 376 irreducible k-points): 4 s on 4 vCPUs (AMD EPYC).", "Together these used 1.9 vCPU-hours."]}}